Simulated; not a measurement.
{"formula": "PtBi2", "space_group": "Pnnm", "property": "Bader charges", "method": {"name": "r²SCAN+rVV10, with Bader's analysis of the density", "program": "our DFT code", "known_error": "In our tests on over 100 crystals, our DFT code's and VASP's mean charges of an element differed by 0.01 e in the median, and by about 0.3 e at most, in perchlorates, where our DFT code's match a calculation with all the electrons."}, "notes": ["A Bader charge is not an oxidation state: in a salt it's usually smaller, and in an alloy it also counts how the atoms share the space.", "Our own script averages the atoms' charges, and gives any maximum of the density on a bond between two like atoms of a non-metal or metalloid to those atoms.", "Electrons between the atoms, as in an electride, count as an atom's unless the density has a maximum there.", "The values leave out spin–orbit coupling."], "structure": {"cell": {"a": 5.607, "b": 6.782, "c": 4.174}, "sites": [["Pt", "2a", 0, 0, 0], ["Bi", "4g", 0.2173, 0.3639, 0]], "relaxed_in": "r²SCAN+rVV10", "starting_structure": "a calculated one from the Alexandria database"}, "values": {"mean_charges_e": {"Pt": -0.86, "Bi": 0.43}, "mean_basin_volumes_Å3": {"Pt": 24.3, "Bi": 27.5}}, "ground_state": {"method": "r²SCAN+rVV10", "program": "our DFT code", "energy_above_hull_meV_per_atom": 0, "magnetic_order": "none"}, "run_times": {"this_property": ["Our DFT code, r²SCAN+rVV10 single point with Bader charges (6 atoms, 588 k-points): 27 s on 4 vCPUs (AMD EPYC)."]}}